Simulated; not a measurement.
{"formula": "WRhIr", "space_group": "P2_1/m", "property": "optical response and colour of a metal", "method": {"name": "r²SCAN", "program": "dft", "known_error": "In our tests on 21 metals, its reflectance near 633 nm missed the measured one by 4 percentage points in the median, but by 19 to 28 in copper, TiN and AuAl₂, and in an earlier test by 38 in VN."}, "notes": ["The spectrum is that of independent particles, without local fields or spin–orbit coupling. The free electrons' damping isn't calculated, but taken as 0.1 eV. The transitions between bands are smeared by 0.1 eV, and their lifetimes, which would smooth peaks and dips, are left out.", "A reflectance is a flat surface's at normal incidence, and the colour is that of its mirror reflection in daylight. They and ε are means over polarisations. The film is free-standing and has that mean ε, and the sunlight is AM1.5G. The sphere is far smaller than the wavelength, and a value for a range is a mean over photon energy. The dip is the lowest clear local minimum from 390 to 750 nm, and its place is only rough.", "The lowest plasmon is taken as the first energy at which ε₁ rises through zero with an ε₂ under 2, or under 5 if that zero is sharp."], "values": {"unscreened_plasma_energy_of_free_electrons_eV": 4.42, "least_unscreened_plasma_energy_over_polarisations_eV": 3.36, "polarisation_of_plasmon_and_onset": "in the direction in which the crystal conducts best", "lowest_plasmon_eV": null, "interband_onset_eV": null, "reflectance_percent": {"450 nm": 62, "550 nm": 62, "633 nm": 59, "650 nm": 59}, "permittivity_at_633_nm": {"ε1": 13, "ε2": 34}, "dip_in_reflectance": {"wavelength_nm": 690, "reflectance_percent": 59}, "interband_ε2": {"0.5 eV": 68, "0.75 eV": 54, "1 eV": 49, "1.25 eV": 46, "1.5 eV": 36, "2 eV": 35, "3 eV": 33, "5 eV": 13}, "colour_CIELAB": {"L*": 83, "a*": -2, "b*": -1, "C*": 2}, "sunlight_absorbed_by_an_opaque_piece_percent": 37, "daylight_through_a_10_nm_film_percent": 10, "width_of_hyperbolic_range_eV": 0.0, "absorption_of_a_small_sphere_in_water_um2_per_um3": {"400 to 700 nm": 6.7, "700 to 1350 nm": 3.1}, "mean_interband_ε2_from_800_to_2500_nm": 49}, "structure": {"cell": {"a": 4.772, "b": 4.353, "c": 4.794, "beta": 119.45}, "sites": [["W", "2e", 0.1718, 0.25, 0.1773], ["Rh", "2e", 0.4916, 0.25, 0.8353], ["Ir", "2e", 0.8308, 0.25, 0.4955]], "relaxed_in": "r²SCAN", "starting_structure": "a calculated one from the Alexandria database"}, "ground_state": {"method": "r²SCAN", "program": "dft", "energy_above_hull_meV_per_atom": 41, "magnetic_order": "none"}, "notes_on_the_results": {"notes": ["The free electrons' plasma energy is 4.42 eV (5.7 along b, 3.9 at 48° from a and 3.4 at 19° from c). The plasmon is given for light polarised in the direction in which the crystal conducts best. That polarisation's ε₁ first rises through zero at 1.54 eV, but with an ε₂ of 43 that is too damped to count as a plasmon. That polarisation has no plasmon up to 24 eV.", "For light polarised in the direction in which the crystal conducts best, the ε₂ of the transitions between bands is already over 1 at 0.3 eV, the lowest energy that is looked at, so no onset is given.", "At 633 nm, by axis, ε is −2.6 + 42i along b, 19 + 33i nearly perpendicular to the bc plane and 23 + 28i at 5° from c. Depending on the polarisation, the reflectance runs from 55 to 66%, a contrast of 11 points.", "The absorption of a small sphere of it in water has no strong, clear peak between 0.5 and 5 eV, but rises to 36 μm² per μm³ by 5 eV. The sphere's plasmon needs ε₁ near −3.5 and a small ε₂.", "From 1.77 eV to 3.01 eV, ε₁ is negative for one polarisation and positive for another, and that is the widest of several such stretches. But to count as hyperbolic it has to be larger in size than ε₂ in both, and no such range is 0.05 eV wide. Within that stretch it comes nearest at 2.48 eV, where ε is −9.9 + 31i along b and 15 + 46i at 22° from c."]}, "run_times": {"this_property": ["r²SCAN single point with independent-particle optics (6 atoms, 720 k-points, 360-point k-mesh for the optics, 107 bands, k·p interpolation between the k-points): 68 s on 4 vCPUs (AMD EPYC)."]}}